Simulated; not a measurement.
{"material": "amorphous Ga₀.₉Ti₀.₁O₁.₁₃N₀.₂₈ on Ge", "family": "amorphous insulators on silicon, germanium and other cubic channels", "design": {"channel": "Ge", "host": "Ga", "guest": "Ti", "share": 0.1, "nitrogen": 0.2}, "what": "one periodic stack of amorphous Ga₀.₉Ti₀.₁O₁.₁₃N₀.₂₈ and Ge(001), with two interfaces", "formula": "Ga57Ti6Ge88N21O82", "method": "A stack is periodic, with two abrupt interfaces on Ge(001), and has no native oxide, interlayer, hydrogen or fixed charge. The insulator has just enough extra anions to take the electrons of the faces' cut bonds. The insulator was melted and quenched between the faces by the learned potential PET-MAD, with every mass set to 25 u, under restraints that keep the channel whole, its back bonds free of anions, the anions apart and the film unpolarised. Then r²SCAN relaxed it for up to about eight steps at one k-point, with the channel's inner planes held, and lined up the two sides by the potentials at their atoms. The insulator's edges are medians over 6 cells of the glass alone, which PET-MAD quenched and r²SCAN relaxed. They are from PBE0 with 1/ε∞ of exact exchange, in one snapshot of PET-MAD's zero-point and 300 K vibrations. The channel's edges are HSE06's at r²SCAN's lattice, with the valence edge raised as spin–orbit coupling raises r²SCAN's. The code is our DFT code, but for the channel's lattice and spin–orbit shift and the glass's ε∞, which are VASP's.", "check_against_measurements": {"summary": "This method failed its check, against internal photoemission from one group on 12 channels and photoemission from seven groups on silicon. Between channels, a change in the insulator's conduction edge over the channel's valence edge was 0.68 eV off (root mean square), where 0.5 was allowed and predicting no change gives 0.70. A change of insulator was 0.69 eV off for electrons, against 0.64, and 0.87 for holes, against 0.92. Without silica, both were about twice as far off as predicting no change. Against internal photoemission, the conduction edges of insulators other than silica lay 0.5 eV too low on silicon, on average, and 0.5 eV too high on germanium. Barriers for holes were 0.7 eV too high on average, and Al₂O₃'s and HfO₂'s on silicon 0.9 to 2.3 eV too high. Nine of the alloy channels weren't compared, SiGe among them. The channel's gap, which the barrier for electrons subtracts, is unchecked, as are the density, the permittivity and the bonds.", "properties": {}}, "caveats": ["The potential feels no long-range field, and it sets where the ions near the interface end up, and so the interface's dipole. Melting eight pairs again in r²SCAN moved their mean barriers by up to 0.7 eV, and the standard errors leave that out.", "A stack has a gap if r²SCAN gives it over 0.3 eV at its one k-point. The others are averaged in, and the mean is unsound if they are the majority.", "By our own rule, a cell is partly crystallised if its cations' strongest Bragg peak is over half a perfect crystal's. Glassy ones have 0.15 to 0.4 of it, and some lie between.", "The hybrid's gaps of these glasses can miss those of real films by about 2 eV either way. Silica's is 9.9 eV against a measured 8.9 (Afanas'ev and Stesmans, 2000)."], "this_stack": {"electron_barrier_ev": 0.63, "hole_barrier_ev": 2.715, "r2scan_gap_at_one_k_point_ev": 0.454}, "mean_of_all_stacks": {"electron_barrier_ev": 0.515, "hole_barrier_ev": 2.828, "percent_with_a_gap": 90.0}, "partly_crystallised": false, "strongest_bragg_peak_of_the_cations": 0.188, "mean_atom_of_the_channel_faces": {"bonds_to_insulator_anions": 1.938, "bonds_to_insulator_cations": 0.125, "bonds_along_the_face": 0.0, "share_with_under_four_bonds": 0.062}, "largest_force_left_ev_angstrom": 0.14, "quench_ps": 15.0, "structure_from_learned_potential": {"lattice_angstrom": [[11.361, 0.0, 0.0], [0.0, 11.361, 0.0], [0.0, 0.0, 32.77]], "sites_fractional": [["Ge", 0.038, 0.0132, 0.431], ["Ge", 0.2339, 0.2305, 0.4347], ["Ge", 0.0047, 0.5084, 0.4213], ["Ge", 0.214, 0.7197, 0.4281], ["Ge", 0.474, 0.9946, 0.441], ["Ge", 0.8044, 0.2969, 0.4335], ["Ge", 0.5205, 0.5085, 0.4293], ["Ge", 0.7297, 0.7114, 0.4461], ["Ge", 0.1327, 0.3705, 0.3874], ["Ge", 0.3821, 0.1314, 0.3922], ["Ge", 0.1313, 0.8756, 0.3851], ["Ge", 0.3749, 0.6223, 0.3903], ["Ge", 0.6441, 0.3789, 0.3894], ["Ge", 0.8889, 0.1304, 0.3931], ["Ge", 0.6259, 0.8702, 0.402], ["Ge", 0.8657, 0.6375, 0.389], ["Ge", 0.002, 0.2498, 0.3457], ["Ge", 0.2589, 0.0046, 0.3463], ["Ge", 0.9982, 0.7544, 0.3458], ["Ge", 0.255, 0.4996, 0.3461], ["Ge", 0.5091, 0.2549, 0.3483], ["Ge", 0.7501, 0.0019, 0.3526], ["Ge", 0.5015, 0.7551, 0.3501], ["Ge", 0.7542, 0.5059, 0.345], ["Ge", 0.125, 0.125, 0.3033], ["Ge", 0.375, 0.375, 0.3033], ["Ge", 0.125, 0.625, 0.3033], ["Ge", 0.375, 0.875, 0.3033], ["Ge", 0.625, 0.125, 0.3033], ["Ge", 0.875, 0.375, 0.3033], ["Ge", 0.625, 0.625, 0.3033], ["Ge", 0.875, 0.875, 0.3033], ["Ge", 0.0, 0.0, 0.26], ["Ge", 0.25, 0.25, 0.26], ["Ge", 0.0, 0.5, 0.26], ["Ge", 0.25, 0.75, 0.26], ["Ge", 0.5, 0.0, 0.26], ["Ge", 0.75, 0.25, 0.26], ["Ge", 0.5, 0.5, 0.26], ["Ge", 0.75, 0.75, 0.26], ["Ge", 0.125, 0.375, 0.2167], ["Ge", 0.375, 0.125, 0.2167], ["Ge", 0.125, 0.875, 0.2167], ["Ge", 0.375, 0.625, 0.2167], ["Ge", 0.625, 0.375, 0.2167], ["Ge", 0.875, 0.125, 0.2167], ["Ge", 0.625, 0.875, 0.2167], ["Ge", 0.875, 0.625, 0.2167], ["Ge", 0.0, 0.25, 0.1733], ["Ge", 0.25, 0.0, 0.1733], ["Ge", 0.0, 0.75, 0.1733], ["Ge", 0.25, 0.5, 0.1733], ["Ge", 0.5, 0.25, 0.1733], ["Ge", 0.75, 0.0, 0.1733], ["Ge", 0.5, 0.75, 0.1733], ["Ge", 0.75, 0.5, 0.1733], ["Ge", 0.125, 0.125, 0.13], ["Ge", 0.375, 0.375, 0.13], ["Ge", 0.125, 0.625, 0.13], ["Ge", 0.375, 0.875, 0.13], ["Ge", 0.625, 0.125, 0.13], ["Ge", 0.875, 0.375, 0.13], ["Ge", 0.625, 0.625, 0.13], ["Ge", 0.875, 0.875, 0.13], ["Ge", 0.9956, 0.9992, 0.0863], ["Ge", 0.2441, 0.2554, 0.0858], ["Ge", 0.9977, 0.5002, 0.0849], ["Ge", 0.253, 0.7517, 0.0888], ["Ge", 0.5004, 0.005, 0.0817], ["Ge", 0.7441, 0.2535, 0.085], ["Ge", 0.5063, 0.4982, 0.0887], ["Ge", 0.757, 0.7523, 0.0808], ["Ge", 0.1191, 0.3786, 0.0397], ["Ge", 0.3609, 0.1326, 0.0403], ["Ge", 0.1204, 0.864, 0.0466], ["Ge", 0.3896, 0.6326, 0.0494], ["Ge", 0.6164, 0.3772, 0.0407], ["Ge", 0.8659, 0.1251, 0.0425], ["Ge", 0.633, 0.8834, 0.0345], ["Ge", 0.8862, 0.6176, 0.035], ["Ge", 0.0008, 0.2284, 0.9973], ["Ge", 0.2102, 0.0126, 0.004], ["Ge", 0.064, 0.7075, 0.9951], ["Ge", 0.2637, 0.5154, 0.0073], ["Ge", 0.4472, 0.3005, 0.9992], ["Ge", 0.765, 0.0123, 0.9869], ["Ge", 0.5233, 0.7266, 0.9983], ["Ge", 0.7253, 0.5155, 0.9942], ["O", 0.2607, 0.284, 0.4864], ["Ti", 0.6072, 0.9927, 0.6846], ["O", 0.4499, 0.407, 0.4615], ["O", 0.043, 0.27, 0.5883], ["O", 0.6728, 0.8297, 0.9194], ["Ga", 0.3396, 0.7826, 0.8506], ["N", 0.7279, 0.8661, 0.8098], ["O", 0.6966, 0.3275, 0.8058], ["O", 0.0995, 0.6172, 0.4459], ["N", 0.0962, 0.1064, 0.9831], ["Ga", 0.6739, 0.7385, 0.6973], ["N", 0.3026, 0.5661, 0.7024], ["O", 0.3133, 0.7027, 0.5641], ["Ga", 0.9435, 0.8075, 0.501], ["Ga", 0.8151, 0.4254, 0.7771], ["O", 0.6281, 0.895, 0.7285], ["O", 0.2244, 0.0154, 0.7412], ["O", 0.5525, 0.7439, 0.5619], ["O", 0.9477, 0.3559, 0.7963], ["Ga", 0.9085, 0.3249, 0.6102], ["O", 0.2428, 0.0431, 0.6537], ["Ga", 0.7788, 0.9344, 0.7534], ["O", 0.8992, 0.5293, 0.7361], ["O", 0.7071, 0.1141, 0.9498], ["Ga", 0.8385, 0.1431, 0.9133], ["Ga", 0.4629, 0.326, 0.5843], ["O", 0.7782, 0.4868, 0.9431], ["N", 0.7946, 0.7339, 0.496], ["O", 0.7922, 0.6677, 0.871], ["Ga", 0.0882, 0.9456, 0.6511], ["Ga", 0.2116, 0.701, 0.716], ["Ga", 0.7311, 0.4218, 0.8923], ["O", 0.731, 0.867, 0.5763], ["Ga", 0.579, 0.9285, 0.8224], ["Ti", 0.369, 0.4148, 0.5104], ["N", 0.8562, 0.1097, 0.8528], ["Ga", 0.5215, 0.8708, 0.9152], ["O", 0.3149, 0.6561, 0.8131], ["O", 0.6119, 0.6101, 0.4571], ["O", 0.4549, 0.3971, 0.6954], ["N", 0.7849, 0.1212, 0.5609], ["Ga", 0.8971, 0.0977, 0.6662], ["O", 0.7101, 0.2553, 0.8913], ["Ga", 0.6695, 0.4452, 0.5731], ["Ga", 0.8421, 0.6114, 0.6225], ["Ga", 0.4579, 0.6111, 0.5705], ["Ga", 0.4185, 0.6472, 0.666], ["N", 0.4212, 0.9557, 0.5872], ["Ga", 0.0009, 0.1898, 0.8374], ["N", 0.296, 0.4633, 0.8752], ["O", 0.4972, 0.0284, 0.9254], ["O", 0.2626, 0.7809, 0.4741], ["Ga", 0.7083, 0.7284, 0.5453], ["O", 0.9937, 0.1969, 0.5113], ["Ga", 0.9804, 0.3835, 0.909], ["N", 0.0858, 0.5962, 0.8498], ["O", 0.147, 0.833, 0.6875], ["O", 0.7677, 0.3502, 0.7249], ["O", 0.3144, 0.997, 0.8705], ["O", 0.5935, 0.1731, 0.6972], ["O", 0.9378, 0.9579, 0.7768], ["O", 0.1532, 0.8737, 0.6024], ["O", 0.8201, 0.7835, 0.7251], ["Ga", 0.31, 0.3015, 0.8821], ["O", 0.8665, 0.7318, 0.9477], ["O", 0.8989, 0.4623, 0.6409], ["O", 0.611, 0.0461, 0.6253], ["Ga", 0.9481, 0.8606, 0.9266], ["O", 0.6048, 0.4929, 0.8708], ["Ga", 0.5393, 0.2931, 0.6644], ["Ga", 0.1421, 0.9456, 0.8605], ["Ga", 0.6551, 0.1719, 0.5913], ["O", 0.9611, 0.9066, 0.4589], ["N", 0.632, 0.6332, 0.9738], ["Ga", 0.1495, 0.1642, 0.5098], ["Ga", 0.4134, 0.1061, 0.8386], ["N", 0.0414, 0.082, 0.6939], ["O", 0.4437, 0.7726, 0.9522], ["N", 0.5132, 0.4638, 0.5457], ["O", 0.5109, 0.1867, 0.555], ["Ga", 0.3035, 0.9184, 0.777], ["O", 0.8316, 0.2268, 0.645], ["Ga", 0.2115, 0.2668, 0.7813], ["Ga", 0.0514, 0.442, 0.8268], ["O", 0.4399, 0.0172, 0.4913], ["O", 0.957, 0.899, 0.5479], ["O", 0.4132, 0.2236, 0.6329], ["Ga", 0.2692, 0.7853, 0.9509], ["Ga", 0.4062, 0.0633, 0.6328], ["Ga", 0.581, 0.8833, 0.5997], ["O", 0.7432, 0.5935, 0.5779], ["Ti", 0.5732, 0.1778, 0.9143], ["O", 0.2019, 0.3078, 0.6515], ["O", 0.9072, 0.7004, 0.8029], ["O", 0.7089, 0.5568, 0.791], ["O", 0.4941, 0.8265, 0.8601], ["Ga", 0.1984, 0.274, 0.5944], ["O", 0.0855, 0.159, 0.7893], ["Ga", 0.8494, 0.9805, 0.5784], ["Ga", 0.593, 0.4555, 0.8173], ["O", 0.357, 0.793, 0.6513], ["Ga", 0.7235, 0.1933, 0.7292], ["N", 0.9582, 0.2438, 0.9392], ["O", 0.7495, 0.6086, 0.6699], ["Ga", 0.7166, 0.1766, 0.8273], ["Ga", 0.7467, 0.6977, 0.8163], ["Ga", 0.9525, 0.6909, 0.8587], ["Ga", 0.2885, 0.4002, 0.6896], ["Ga", 0.8741, 0.9459, 0.8332], ["Ti", 0.7336, 0.6851, 0.9266], ["Ga", 0.0588, 0.0392, 0.7501], ["O", 0.331, 0.8052, 0.7367], ["O", 0.9596, 0.7119, 0.6183], ["O", 0.6229, 0.8406, 0.6543], ["O", 0.3631, 0.4219, 0.9799], ["N", 0.208, 0.6388, 0.9752], ["O", 0.1904, 0.4261, 0.794], ["Ga", 0.3015, 0.9127, 0.6932], ["Ga", 0.3317, 0.0586, 0.924], ["Ga", 0.4554, 0.5262, 0.7357], ["N", 0.2069, 0.8539, 0.8189], ["Ga", 0.0365, 0.7854, 0.5789], ["O", 0.9078, 0.4106, 0.4498], ["Ga", 0.154, 0.6948, 0.8075], ["O", 0.8174, 0.3665, 0.5618], ["Ga", 0.8231, 0.4712, 0.691], ["O", 0.4435, 0.9988, 0.6844], ["O", 0.9376, 0.9823, 0.6277], ["O", 0.2638, 0.7286, 0.8969], ["Ga", 0.9302, 0.6839, 0.7479], ["N", 0.4581, 0.4598, 0.7865], ["O", 0.524, 0.2694, 0.9538], ["N", 0.9811, 0.8579, 0.8693], ["O", 0.2845, 0.5396, 0.5044], ["N", 0.1537, 0.1009, 0.4553], ["O", 0.0792, 0.8033, 0.9517], ["O", 0.309, 0.3596, 0.5671], ["O", 0.5359, 0.6479, 0.7081], ["O", 0.0856, 0.4862, 0.9293], ["O", 0.2436, 0.1299, 0.5544], ["Ti", 0.1946, 0.5656, 0.9009], ["N", 0.2743, 0.9463, 0.9593], ["Ga", 0.1113, 0.1614, 0.9278], ["O", 0.879, 0.4402, 0.8715], ["O", 0.0786, 0.0826, 0.8776], ["O", 0.7535, 0.2472, 0.4809], ["Ga", 0.4016, 0.0702, 0.5436], ["O", 0.8787, 0.9922, 0.9467], ["O", 0.2412, 0.2732, 0.7257], ["Ga", 0.3298, 0.4921, 0.8193], ["O", 0.0949, 0.6839, 0.7545], ["O", 0.7301, 0.1026, 0.775], ["Ga", 0.1799, 0.1723, 0.6855], ["O", 0.4571, 0.5611, 0.6227], ["O", 0.4627, 0.2295, 0.8762], ["N", 0.2663, 0.2089, 0.9253], ["O", 0.067, 0.7128, 0.5285], ["Ti", 0.8491, 0.2339, 0.5268], ["Ga", 0.3104, 0.8328, 0.5985], ["O", 0.5915, 0.0768, 0.8473], ["O", 0.7812, 0.0458, 0.7023], ["O", 0.0755, 0.3148, 0.8639], ["N", 0.6155, 0.3286, 0.6131], ["O", 0.3083, 0.2238, 0.8233], ["Ga", 0.224, 0.6848, 0.5167], ["O", 0.4407, 0.988, 0.7967]]}, "structure_after_r2scan": {"lattice_angstrom": [[11.361, 0.0, 0.0], [0.0, 11.361, 0.0], [0.0, 0.0, 32.77]], "sites_fractional": [["Ge", 0.0323, 0.0046, 0.4307], ["Ge", 0.2283, 0.2219, 0.4338], ["Ge", 0.0002, 0.5028, 0.4221], ["Ge", 0.2099, 0.7143, 0.4287], ["Ge", 0.4744, 0.9938, 0.4409], ["Ge", 0.8019, 0.2935, 0.435], ["Ge", 0.5163, 0.5053, 0.4286], ["Ge", 0.7238, 0.7061, 0.4452], ["Ge", 0.1288, 0.3664, 0.3882], ["Ge", 0.3793, 0.1295, 0.3919], ["Ge", 0.1284, 0.8703, 0.3854], ["Ge", 0.3698, 0.6177, 0.3906], ["Ge", 0.6424, 0.3758, 0.3903], ["Ge", 0.8861, 0.1277, 0.3945], ["Ge", 0.6241, 0.8647, 0.4014], ["Ge", 0.8632, 0.6321, 0.3893], ["Ge", 0.9987, 0.2467, 0.3458], ["Ge", 0.2557, 0.0008, 0.3462], ["Ge", 0.9954, 0.751, 0.3455], ["Ge", 0.2509, 0.4955, 0.3458], ["Ge", 0.5078, 0.253, 0.3478], ["Ge", 0.7485, 0.0012, 0.3521], ["Ge", 0.4971, 0.7513, 0.3497], ["Ge", 0.7514, 0.5026, 0.3447], ["Ge", 0.125, 0.125, 0.3033], ["Ge", 0.375, 0.375, 0.3033], ["Ge", 0.125, 0.625, 0.3033], ["Ge", 0.375, 0.875, 0.3033], ["Ge", 0.625, 0.125, 0.3033], ["Ge", 0.875, 0.375, 0.3033], ["Ge", 0.625, 0.625, 0.3033], ["Ge", 0.875, 0.875, 0.3033], ["Ge", 0.0, 0.0, 0.26], ["Ge", 0.25, 0.25, 0.26], ["Ge", 0.0, 0.5, 0.26], ["Ge", 0.25, 0.75, 0.26], ["Ge", 0.5, 0.0, 0.26], ["Ge", 0.75, 0.25, 0.26], ["Ge", 0.5, 0.5, 0.26], ["Ge", 0.75, 0.75, 0.26], ["Ge", 0.125, 0.375, 0.2167], ["Ge", 0.375, 0.125, 0.2167], ["Ge", 0.125, 0.875, 0.2167], ["Ge", 0.375, 0.625, 0.2167], ["Ge", 0.625, 0.375, 0.2167], ["Ge", 0.875, 0.125, 0.2167], ["Ge", 0.625, 0.875, 0.2167], ["Ge", 0.875, 0.625, 0.2167], ["Ge", 0.0, 0.25, 0.1733], ["Ge", 0.25, 0.0, 0.1733], ["Ge", 0.0, 0.75, 0.1733], ["Ge", 0.25, 0.5, 0.1733], ["Ge", 0.5, 0.25, 0.1733], ["Ge", 0.75, 0.0, 0.1733], ["Ge", 0.5, 0.75, 0.1733], ["Ge", 0.75, 0.5, 0.1733], ["Ge", 0.125, 0.125, 0.13], ["Ge", 0.375, 0.375, 0.13], ["Ge", 0.125, 0.625, 0.13], ["Ge", 0.375, 0.875, 0.13], ["Ge", 0.625, 0.125, 0.13], ["Ge", 0.875, 0.375, 0.13], ["Ge", 0.625, 0.625, 0.13], ["Ge", 0.875, 0.875, 0.13], ["Ge", 0.994, 0.9999, 0.087], ["Ge", 0.2435, 0.254, 0.0859], ["Ge", 0.9963, 0.4992, 0.0855], ["Ge", 0.2524, 0.7521, 0.0894], ["Ge", 0.4995, 0.0062, 0.0824], ["Ge", 0.7429, 0.2522, 0.0856], ["Ge", 0.506, 0.4984, 0.0892], ["Ge", 0.7557, 0.7516, 0.0814], ["Ge", 0.1142, 0.3744, 0.0403], ["Ge", 0.3596, 0.1298, 0.0403], ["Ge", 0.1183, 0.8648, 0.0482], ["Ge", 0.3844, 0.6285, 0.0501], ["Ge", 0.6151, 0.3758, 0.0413], ["Ge", 0.8621, 0.1215, 0.0431], ["Ge", 0.6255, 0.8776, 0.0354], ["Ge", 0.8809, 0.6158, 0.0361], ["Ge", 0.998, 0.2206, 0.9986], ["Ge", 0.2095, 0.0081, 0.0051], ["Ge", 0.0556, 0.7107, 0.9981], ["Ge", 0.2562, 0.5114, 0.0095], ["Ge", 0.4453, 0.3, 0.0009], ["Ge", 0.7586, 0.0071, 0.9885], ["Ge", 0.5174, 0.7199, 0.9993], ["Ge", 0.7225, 0.5119, 0.9957], ["O", 0.2559, 0.2735, 0.486], ["Ti", 0.5949, 0.9789, 0.6838], ["O", 0.4458, 0.4046, 0.4617], ["O", 0.0302, 0.2587, 0.5884], ["O", 0.6685, 0.8252, 0.9219], ["Ga", 0.332, 0.7689, 0.8519], ["N", 0.719, 0.8551, 0.81], ["O", 0.6865, 0.3161, 0.8077], ["O", 0.0944, 0.613, 0.4467], ["N", 0.0904, 0.0966, 0.9844], ["Ga", 0.6616, 0.7257, 0.6975], ["N", 0.2924, 0.5513, 0.7028], ["O", 0.301, 0.6863, 0.5645], ["Ga", 0.9351, 0.7981, 0.5008], ["Ga", 0.8015, 0.4122, 0.7771], ["O", 0.617, 0.8804, 0.7279], ["O", 0.2137, 0.0001, 0.7427], ["O", 0.5413, 0.7289, 0.5621], ["O", 0.9334, 0.3439, 0.7973], ["Ga", 0.8966, 0.3131, 0.6113], ["O", 0.2294, 0.0293, 0.6543], ["Ga", 0.7676, 0.921, 0.7535], ["O", 0.8867, 0.5148, 0.7364], ["O", 0.6993, 0.1109, 0.9528], ["Ga", 0.8295, 0.1357, 0.9148], ["Ga", 0.4507, 0.3122, 0.5838], ["O", 0.7709, 0.4773, 0.9448], ["N", 0.7852, 0.7276, 0.4959], ["O", 0.7801, 0.66, 0.8712], ["Ga", 0.0767, 0.9306, 0.6513], ["Ga", 0.2008, 0.6864, 0.7159], ["Ga", 0.7252, 0.4144, 0.8936], ["O", 0.7194, 0.8539, 0.5763], ["Ga", 0.5701, 0.916, 0.8229], ["Ti", 0.3605, 0.403, 0.5088], ["N", 0.8458, 0.0973, 0.8541], ["Ga", 0.5156, 0.8621, 0.9167], ["O", 0.3061, 0.6422, 0.8143], ["O", 0.6048, 0.6072, 0.4569], ["O", 0.4429, 0.3801, 0.6956], ["N", 0.777, 0.1106, 0.562], ["Ga", 0.8866, 0.0837, 0.6668], ["O", 0.7039, 0.2472, 0.8931], ["Ga", 0.6586, 0.4321, 0.5727], ["Ga", 0.8296, 0.5998, 0.6226], ["Ga", 0.4463, 0.5959, 0.5704], ["Ga", 0.4078, 0.6333, 0.6662], ["N", 0.4083, 0.9412, 0.5875], ["Ga", 0.9907, 0.1761, 0.8385], ["N", 0.2886, 0.4495, 0.8745], ["O", 0.4922, 0.0207, 0.9258], ["O", 0.2558, 0.7713, 0.4759], ["Ga", 0.6971, 0.7164, 0.5444], ["O", 0.9866, 0.1843, 0.5112], ["Ga", 0.9763, 0.3741, 0.9104], ["N", 0.0763, 0.5838, 0.8499], ["O", 0.1353, 0.8197, 0.6886], ["O", 0.7501, 0.3393, 0.7254], ["O", 0.306, 0.9853, 0.8712], ["O", 0.5821, 0.158, 0.6965], ["O", 0.9273, 0.9452, 0.7775], ["O", 0.142, 0.8582, 0.6032], ["O", 0.8085, 0.7681, 0.7265], ["Ga", 0.3026, 0.2881, 0.8821], ["O", 0.864, 0.7174, 0.9467], ["O", 0.8873, 0.4516, 0.6414], ["O", 0.6017, 0.0304, 0.6252], ["Ga", 0.9396, 0.8522, 0.927], ["O", 0.596, 0.4804, 0.8721], ["Ga", 0.5277, 0.278, 0.6636], ["Ga", 0.1336, 0.9336, 0.861], ["Ga", 0.6415, 0.1569, 0.5903], ["O", 0.9557, 0.9008, 0.4601], ["N", 0.6284, 0.6287, 0.9756], ["Ga", 0.1428, 0.1528, 0.5085], ["Ga", 0.4062, 0.0934, 0.8389], ["N", 0.0302, 0.0677, 0.6948], ["O", 0.4373, 0.7629, 0.9532], ["N", 0.5019, 0.449, 0.5466], ["O", 0.4989, 0.1712, 0.5554], ["Ga", 0.2939, 0.903, 0.7777], ["O", 0.825, 0.2181, 0.6484], ["Ga", 0.201, 0.2525, 0.7817], ["Ga", 0.0381, 0.4295, 0.8272], ["O", 0.4325, 0.0042, 0.4911], ["O", 0.9461, 0.8865, 0.5487], ["O", 0.4014, 0.2087, 0.6329], ["Ga", 0.2602, 0.7756, 0.9526], ["Ga", 0.39, 0.049, 0.6326], ["Ga", 0.5687, 0.8687, 0.5992], ["O", 0.7313, 0.5812, 0.5779], ["Ti", 0.5655, 0.1727, 0.9159], ["O", 0.1896, 0.2944, 0.6511], ["O", 0.8971, 0.6834, 0.8035], ["O", 0.6966, 0.5447, 0.7919], ["O", 0.4864, 0.8145, 0.8617], ["Ga", 0.1861, 0.2619, 0.5933], ["O", 0.0748, 0.1457, 0.7904], ["Ga", 0.8379, 0.9674, 0.5785], ["Ga", 0.5824, 0.4435, 0.8185], ["O", 0.3434, 0.778, 0.6518], ["Ga", 0.7122, 0.1798, 0.7282], ["N", 0.9529, 0.2345, 0.9406], ["O", 0.7374, 0.5965, 0.6702], ["Ga", 0.7081, 0.164, 0.8272], ["Ga", 0.7365, 0.6864, 0.8162], ["Ga", 0.9418, 0.6784, 0.8592], ["Ga", 0.2767, 0.3857, 0.6895], ["Ga", 0.8648, 0.9339, 0.8339], ["Ti", 0.7262, 0.6789, 0.9275], ["Ga", 0.0488, 0.0263, 0.7509], ["O", 0.3195, 0.7903, 0.7373], ["O", 0.9479, 0.6996, 0.619], ["O", 0.6087, 0.8259, 0.6542], ["O", 0.3563, 0.4178, 0.9821], ["N", 0.1953, 0.6377, 0.9799], ["O", 0.1787, 0.4113, 0.7945], ["Ga", 0.2899, 0.8986, 0.6938], ["Ga", 0.326, 0.0479, 0.9244], ["Ga", 0.4454, 0.5096, 0.7353], ["N", 0.1995, 0.8391, 0.8204], ["Ga", 0.0247, 0.7718, 0.579], ["O", 0.9044, 0.4068, 0.4517], ["Ga", 0.1456, 0.682, 0.8077], ["O", 0.8079, 0.3548, 0.563], ["Ga", 0.8096, 0.4583, 0.6911], ["O", 0.4309, 0.9848, 0.6841], ["O", 0.926, 0.969, 0.6283], ["O", 0.2558, 0.7153, 0.8985], ["Ga", 0.92, 0.6686, 0.7484], ["N", 0.449, 0.4453, 0.7866], ["O", 0.5156, 0.2675, 0.9542], ["N", 0.9724, 0.8456, 0.8698], ["O", 0.2726, 0.5259, 0.5044], ["N", 0.1513, 0.0905, 0.4547], ["O", 0.0715, 0.8063, 0.9542], ["O", 0.2974, 0.3481, 0.5672], ["O", 0.5245, 0.6333, 0.7085], ["O", 0.0846, 0.4765, 0.9298], ["O", 0.2331, 0.1181, 0.5543], ["Ti", 0.1874, 0.5536, 0.8986], ["N", 0.272, 0.9369, 0.9608], ["Ga", 0.1042, 0.1489, 0.9288], ["O", 0.8743, 0.4358, 0.8736], ["O", 0.0699, 0.0697, 0.8788], ["O", 0.7485, 0.2439, 0.4825], ["Ga", 0.3899, 0.055, 0.5433], ["O", 0.8684, 0.9828, 0.9478], ["O", 0.228, 0.2595, 0.7258], ["Ga", 0.3191, 0.4774, 0.8185], ["O", 0.0851, 0.6692, 0.755], ["O", 0.7208, 0.0928, 0.7748], ["Ga", 0.1657, 0.1604, 0.6851], ["O", 0.4455, 0.5475, 0.623], ["O", 0.4554, 0.2186, 0.8766], ["N", 0.2585, 0.1973, 0.9257], ["O", 0.0559, 0.7007, 0.5288], ["Ti", 0.8435, 0.2236, 0.5277], ["Ga", 0.2988, 0.8165, 0.5984], ["O", 0.5823, 0.0652, 0.8467], ["O", 0.7699, 0.0307, 0.7026], ["O", 0.0643, 0.3028, 0.8643], ["N", 0.6038, 0.3139, 0.6126], ["O", 0.2996, 0.2092, 0.8233], ["Ga", 0.2119, 0.6707, 0.5163], ["O", 0.4311, 0.9722, 0.7974]]}, "definitions": "The barrier for holes is the channel's valence edge less the insulator's, and that for electrons is the insulator's conduction edge less the channel's. By our own rule, the glass's valence edge passes over one filled level for every 20 anions, which in oxides usually puts it 0.2 to 0.7 eV under the highest, and with nitrogen can put it further. Its conduction edge passes over up to as many empty levels that are spread over fewer than ten atoms.", "run_times": ["r²SCAN and HSE06 on the channel's crystal in our DFT code (8 atoms): 44 s on 16 vCPUs (Intel Xeon).", "melt, quench and vibrations of the glass with PET-MAD, 6 runs (123 atoms): 1,016 to 3,246 s each on 4 vCPUs (AMD EPYC, Intel Xeon).", "r²SCAN relaxation of the glass in our DFT code, 6 runs (123 atoms): 162 to 761 s each on 16 vCPUs (AMD EPYC, Intel Xeon).", "levels of the glass in our DFT code, once with HSE06 and twice with dielectric-dependent PBE0, 6 runs (123 atoms): 412 to 1,396 s each on 16 vCPUs (AMD EPYC, Intel Xeon).", "melt and quench of the insulator on the channel with PET-MAD, 10 runs (254 atoms): 1,051 to 1,537 s each on 16 vCPUs (AMD EPYC).", "r²SCAN relaxation of the stack in our DFT code, 10 runs (254 atoms): 310 to 582 s each on 16 vCPUs (AMD EPYC, Intel Xeon)."]}